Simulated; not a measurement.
{"formula": "NaEuBO3", "space_group": "C2/m", "property": "orbital make-up of the electronic states", "method": {"name": "r²SCAN, with Löwdin's projections of the states", "program": "our DFT code", "known_error": "In our tests on 61 crystals, our DFT code and VASP agreed within 0.05 eV on a centre and 1 point on a share nine times in ten, but another choice of orbitals often changes a share by 10 to 60% of itself, and typically moves a centre by 0.1 eV, or by 0.3 for an early metal's d and 0.7 for a metal's p."}, "notes": ["Our DFT code projects the states on free atoms' orbitals, made orthogonal by Löwdin's method, and our own script averages over energy, so counts and shares are approximate.", "A shell's centre is the mean energy of the middle 80% of its filled states, over all its element's atoms, and its marks are the means around their 10% and 90% points. Its count includes its share of the bonds, so a formally empty shell has one too.", "What a shell has below the lowest energy that is counted, as in the 2s bands of N, O and F, is left out, so its count can be short.", "Energies are from the valence-band top, and states are counted down to −12 eV. A shell may have gaps between its marks, so its centre is a mean and needn't be a level. Weight in a distant band can pull a mark far out, and the centre too.", "The shares of the highest filled and the lowest empty state are means over any states that are degenerate with them. Those within 0.3 eV can differ, since a flatter band nearby can outweigh that state.", "The d shell of Eu is wide enough to take in part of the neighbours' states, so its weight in the filled states can be too high.", "These states are calculated without spin–orbit coupling, which would split Eu 4f.", "The remaining notes are on the crystal's structure and ground state.", "r²SCAN can make the volume of a compound of divalent Eu 5% too small.", "r²SCAN puts europium's filled 4f states too high, so the real gap may be much wider than r²SCAN's.", "r²SCAN can choose the wrong magnetic order, or give one to a crystal that really has none."], "caution": "Some of these results are doubtful; see the notes after them.", "structure": {"cell": {"a": 9.151, "b": 5.399, "c": 6.003, "beta": 102.47}, "sites": [["Na", "2a", 0, 0, 0], ["Na", "2c", 0, 0, 0.5], ["Eu", "4i", 0.3311, 0, 0.2661], ["B", "4i", 0.3348, 0, 0.7502], ["O", "4i", 0.2096, 0, 0.8438], ["O", "8j", 0.1027, 0.2811, 0.3028]], "relaxed_in": "r²SCAN", "starting_structure": "a calculated one from the Open Quantum Materials Database"}, "values": {"filled_shells": {"Eu 5d": {"electrons_per_atom": 0.8, "centre_eV": -6.44, "lower_mark_eV": -8.8, "upper_mark_eV": -4.3}, "Eu 4f": {"electrons_per_atom": 7.0, "centre_eV": -0.2, "lower_mark_eV": -0.3, "upper_mark_eV": -0.1}, "B 2p": {"electrons_per_atom": 1.1, "centre_eV": -8.09, "lower_mark_eV": -8.6, "upper_mark_eV": -7.5}, "O 2p": {"electrons_per_atom": 5.0, "centre_eV": -6.4, "lower_mark_eV": -9.0, "upper_mark_eV": -4.7}}, "shares_within_0.3_eV_of_the_valence_band_top_percent": {"Eu 4f": 99, "O 2p": 1}, "shares_within_0.3_eV_of_the_conduction_band_bottom_percent": {"Eu 5d": 34, "Eu 4f": 7, "O 2p": 4, "B 2p": 3, "the rest": 51}, "shares_of_the_highest_filled_state_percent": {"Eu 4f": 95, "O 2p": 4, "Eu 5d": 1}, "shares_of_the_lowest_empty_state_percent": {"Eu 5d": 27, "Eu 4f": 12, "B 2p": 2, "O 2p": 2, "the rest": 56}, "other_spins_edge_below_the_valence_band_top_eV": 4.11, "other_spins_edge_above_the_conduction_band_bottom_eV": 0.4, "top_and_bottom_have_opposite_spins": false}, "ground_state": {"method": "r²SCAN", "program": "our DFT code", "energy_above_hull_meV_per_atom": 0, "magnetic_order": "ferromagnetic", "kind_of_order_is_decided_in_this_method": false}, "notes_on_the_results": {"notes": ["The rest of the states lies in shells that aren't named, such as most elements' outer s, or in no orbital, as between the atoms. At the conduction-band bottom it is so large that the named shells are a poor description. Most metals' empty p shells aren't projected on, so their neighbours' counts and shares take in part of that weight.", "The remaining notes are on the crystal's structure and ground state.", "Going by its formulas, the lowest mixture of competing phases holds more trivalent Eu than the crystal does. r²SCAN binds that ion too weakly, and so puts the crystal too low against that mixture.", "The magnetic order is undecided, since the lowest states are too close to rank with confidence.", "The gap depends on the order: in r²SCAN and on the same k-points, another state, with opposed spins and no net moment, has a gap that is 0.17 eV wider."]}, "run_times": {"this_property": ["Our DFT code, r²SCAN single point with density of states (12 atoms, 245 k-points, 1,440-point k-mesh for the density of states, spin-polarised): 72 s on 16 vCPUs (Intel Xeon)."]}}